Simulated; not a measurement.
{"formula": "HfSiO4", "space_group": "I4_1/a", "property": "lattice thermal conductivity", "of": {"temperature_K": 600}, "method": {"name": "the phonons' Boltzmann equation with three-phonon, four-phonon and isotope scattering, and wave-like tunnelling between branches, on forces from r²SCAN", "program": "The DFT code, phono3py 4.13 and FourPhonon 1.3, with our own scripts for the force constants", "known_error": "In our test of r²SCAN near 300 K on 44 crystals that are bonded in three dimensions, it lay typically 13% above single crystals' measured values and 50% above polycrystals', and one in ten was off by a factor of 2."}, "notes": ["The crystal is taken as perfectly ordered, and any mixing of its elements on one kind of site, as in a solid solution, would usually lower the conductivity, and greatly if their masses differ widely.", "The conductivity is a mean over directions, for the perfect lattice as it is at 0 K, whether or not that survives to this temperature.", "The force constants were fitted to the forces in 118 randomly displaced supercells, with Born charges found by perturbation theory with r²SCAN.", "The strongest bonds set the cubic forces' share, which says little of a loosely held atom.", "The carriers' medians are weighted by the heat that each mode carries, and that of the free path needn't be the product of the other two. These medians follow whichever modes still carry the heat, so more scattering can raise them.", "Branches are counted from the lowest at each wavevector.", "The phonons' mesh has 810 wavevectors, and a listed mode's share of the heat is that of all its equivalent wavevectors together. The modes nearest Γ also stand for the longer waves that the mesh misses, so their shares, and those of the lowest frequencies, depend on the mesh.", "Tunnelling between branches is in the conductivity, and is left out of the shares of the heat and of the medians.", "Wavevectors q are in the reciprocal axes of the conventional cell.", "The values leave out spin–orbit coupling.", "The remaining notes are on the crystal's structure and ground state.", "The gap in r²SCAN is typically 20 to 30% too narrow, by our tests."], "values": {"conductivity_W_per_m_K": 7.5, "conductivity_by_axis_W_per_m_K": {"a": 8.4, "b": 8.4, "c": 5.6}, "isotopically_pure_conductivity_W_per_m_K": 7.5, "conductivity_in_100_nm_grains_W_per_m_K": 5.3, "conductivity_by_axis_within_one_100_nm_grain_W_per_m_K": {"a": 5.9, "b": 5.9, "c": 4.2}, "frequency_below_which_heat_is_carried_in_100_nm_grains_cm-1": {"50%": 100, "90%": 474}, "percent_of_heat_by_the_lowest_three_branches_in_100_nm_grains": 65, "lattice_thermal_diffusivity_mm2_per_s": 2.0, "isochoric_heat_capacity_MJ_per_m3_K": 3.75, "heat_carriers": {"median_free_path_nm": 32, "median_speed_km_per_s": 3.6, "median_lifetime_ps": 7.9, "percent_of_heat_capacity_that_carries_half_the_heat": 0.69}, "frequency_below_which_heat_is_carried_cm-1": {"50%": 83, "90%": 406}, "percent_of_heat_by_frequency_cm-1": {"0 to 100": 63, "100 to 200": 18, "200 to 300": 4, "300 to 400": 5, "400 to 500": 4, "500 to 600": 2, "over 600": 4}, "percent_of_heat_by_branch": {"1": 24, "2": 26, "3": 26, "4": 2, "5": 2, "6": 2, "7 to 36": 19}, "modes_that_carry_the_most_heat": [{"branch": 3, "at": "q = (1/9, 0, 0)", "equivalent_wavevectors": 4, "frequency_cm-1": 61, "speed_km_per_s": 7.5, "lifetime_ps": 25, "percent_of_heat": 7.3}, {"branch": 3, "at": "q = (1/9, 0, 1/5)", "equivalent_wavevectors": 8, "frequency_cm-1": 72, "speed_km_per_s": 6.7, "lifetime_ps": 12, "percent_of_heat": 4.3}, {"branch": 2, "at": "q = (1/9, 0, 0)", "equivalent_wavevectors": 4, "frequency_cm-1": 34, "speed_km_per_s": 4.6, "lifetime_ps": 34, "percent_of_heat": 3.8}, {"branch": 1, "at": "q = (1/9, 0, 1/5)", "equivalent_wavevectors": 8, "frequency_cm-1": 39, "speed_km_per_s": 3.8, "lifetime_ps": 26, "percent_of_heat": 3.0}, {"branch": 2, "at": "q = (1/9, 0, 1/5)", "equivalent_wavevectors": 8, "frequency_cm-1": 42, "speed_km_per_s": 4.2, "lifetime_ps": 19, "percent_of_heat": 2.7}, {"branch": 2, "at": "q = (1/9, 1/9, 0)", "equivalent_wavevectors": 4, "frequency_cm-1": 45, "speed_km_per_s": 4.0, "lifetime_ps": 39, "percent_of_heat": 2.7}, {"branch": 3, "at": "q = (1/9, 1/9, 0)", "equivalent_wavevectors": 4, "frequency_cm-1": 85, "speed_km_per_s": 7.0, "lifetime_ps": 12, "percent_of_heat": 2.4}, {"branch": 3, "at": "q = (1/9, 1/9, 1/5)", "equivalent_wavevectors": 8, "frequency_cm-1": 92, "speed_km_per_s": 6.4, "lifetime_ps": 7.8, "percent_of_heat": 2.3}], "heat_capacity_weighted_anharmonic_linewidth_percent_of_frequency": 2.0, "cubic_forces_at_classical_thermal_displacements_percent_of_harmonic": 16, "four_phonon_percent_of_heat_carrying_phonons_scattering": 5, "tunnelling_percent_of_conductivity": 7}, "structure": {"origin_choice": 2, "cell": {"a": 4.72, "c": 10.461}, "sites": [["Hf", "4a", 0, 0.25, 0.125], ["Si", "4b", 0, 0.25, 0.625], ["O", "16f", 0.1577, 0.0103, 0.2975]], "relaxed_in": "r²SCAN", "starting_structure": "a calculated one from the Alexandria database"}, "ground_state": {"method": "r²SCAN", "program": "dft", "energy_above_hull_meV_per_atom": 71, "magnetic_order": "none"}, "notes_on_the_results": {"notes": ["The conductivity would be 5% higher without four-phonon scattering, and 1% lower in the relaxation-time approximation.", "Our own correction for the longest sound waves, which phono3py's mesh samples poorly, gives 14% of the conductivity.", "The grains' walls are taken to scatter every phonon. The conductivity in grains includes 0.54 W/(m K) of tunnelling, which was calculated again with the walls' scattering added to the modes' widths. The values by axis within one grain include tunnelling.", "Tunnelling isn't calculated again for the mean values without four-phonon scattering and with one isotope of each element, but is held at 0.54 W/(m K).", "By the fitted force constants, the lowest optical mode at Γ is 151 cm⁻¹, moving the atoms mostly perpendicular to c, with 96% of its kinetic energy on Hf; and the lowest mode of the waves that double the cell, at the zone-boundary point q = (0, 0, 1), is 89 cm⁻¹, moving the atoms mostly perpendicular to c, with 83% of its kinetic energy on Hf and 11% on O. A mode can be low because its atoms are heavy, so these shares needn't show which atom is held most loosely.", "A separate calculation of its harmonic spectrum, by frozen waves, found no imaginary mode at its own wavevectors.", "The remaining notes are on the crystal's structure and ground state.", "The crystal lies 71 meV per atom above another structure of this formula, a measured one (COD 9000852) in space group I4_1/amd."]}, "run_times": {"this_property": ["Drawing of randomly displaced supercells: 2 s on 4 vCPUs (AMD EPYC).", "r²SCAN single point, 34 runs (60 atoms): from 7 s to 13 s (both of those: 2×2×2 k-mesh) on 16 vCPUs (AMD EPYC), summing to 5.2 min.", "r²SCAN single point, 88 runs: from 10 s (36 atoms, 6 k-points) to 26 s (48 atoms, 12 k-points) on 4 vCPUs (AMD EPYC), summing to 25 min.", "r²SCAN DFPT permittivity and Born charges with their ground state (12 atoms, 75 k-points, further k-points of its own for the field's response): 6 s on 16 vCPUs (AMD EPYC).", "phono3py and FourPhonon, phonon Boltzmann transport with three-phonon scattering and randomly sampled four-phonon processes, after a fit of force constants to given forces (12 atoms, 810 three-phonon q-points): 3.4 min on 16 vCPUs (AMD EPYC).", "Together these used 4.0 vCPU-hours."]}}